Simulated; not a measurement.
{"formula": "MgVP2O7", "space_group": "P-1", "property": "altermagnetism and spin splitting", "method": {"name": "r²SCAN+U (U = 1 eV on V)", "program": "dft", "known_error": "Its classing of a given order agreed with a second analysis for all 137 antiferromagnets in our tests, so it is as sure as the calculated order and structure."}, "notes": ["The remaining notes are on the crystal's structure and ground state.", "In our tests on oxides, the gap in r²SCAN with a U missed measured ones by 0.5 eV on average, and was about as often too wide as too narrow.", "r²SCAN+U can choose the wrong magnetic order, or give one to a crystal that really has none."], "caution": "The crystal's structure or ground state is in some doubt; see the notes after the results.", "values": {"is_altermagnet": false, "largest_spin_moment_within_a_sphere_μB": 2.27}, "structure": {"cell": {"a": 5.315, "b": 6.507, "c": 7.395, "alpha": 80.3, "beta": 84.06, "gamma": 72.8}, "sites": [["Mg", "2i", 0.1858, 0.3473, 0.3465], ["V", "2i", 0.1888, 0.8404, 0.8396], ["P", "2i", 0.28, 0.3152, 0.9084], ["P", "2i", 0.2808, 0.8129, 0.4033], ["O", "2i", 0.1176, 0.652, 0.427], ["O", "2i", 0.1222, 0.5408, 0.8247], ["O", "2i", 0.1219, 0.151, 0.929], ["O", "2i", 0.1287, 0.0472, 0.3371], ["O", "2i", 0.409, 0.3122, 0.0835], ["O", "2i", 0.4341, 0.7919, 0.5721], ["O", "2i", 0.4852, 0.7536, 0.237]], "relaxed_in": "r²SCAN+U (U = 1 eV on V)", "starting_structure": "a calculated one from the Alexandria database"}, "ground_state": {"method": "r²SCAN+U", "program": "dft", "energy_above_hull_meV_per_atom": 18, "magnetic_order": "antiferromagnetic"}, "notes_on_the_results": {"notes": ["In the calculated order, spins are opposed in all of the V–V pairs at 3.49 Å and in all at 5.06 Å. The real crystal's pattern can be another.", "It isn't an altermagnet, since an inversion takes one spin's atoms to the other's, which makes the two spins' bands the same at every k-point. None of the orders that were searched is one.", "The remaining notes are on the crystal's structure and ground state.", "Another structure of this formula, one from the Materials Project in space group P2_1/c, lies 9 meV per atom below the crystal."]}}